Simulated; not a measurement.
{"formula": "K4SnO4", "space_group": "P-1", "property": "Mössbauer parameters", "of": {"nucleus": "119Sn"}, "method": {"name": "r²SCAN", "program": "dft", "known_error": "In our tests its isomer shifts missed 27 measured ones by 0.12 mm/s on average, and its splittings were typically a quarter off, and too large for tin(II)."}, "notes": ["The parameters are for atoms at rest. Velocities are for the γ ray of 23.87 keV. The splitting has the sign of eQVzz, for the excited level's tabulated quadrupole moment Q of −132 mb (Stone, IAEA, INDC(NDS)-0833, 2021).", "The isomer shift is against CaSnO₃ or SnO₂, from the density at the nucleus by a straight line that is fitted to the measured shifts of 27 sites. How well it ranks similar crystals hasn't been tested.", "Spin–orbit coupling is left out, which can move the gradients at and beside Sn. In our tests it moved some heavy elements' by next to nothing, and Bi's in Bi₂Se₃ by over half.", "The remaining notes are on the crystal's structure and ground state.", "The gap in r²SCAN is typically 20 to 30% too narrow, by our tests."], "structure": {"cell": {"a": 6.502, "b": 6.516, "c": 9.736, "alpha": 71.77, "beta": 79.76, "gamma": 67.15}, "sites": [["K", "2i", 0.2224, 0.4604, 0.1157], ["K", "2i", 0.2417, 0.2622, 0.5258], ["K", "2i", 0.2573, 0.9129, 0.3314], ["K", "2i", 0.2746, 0.0112, 0.9409], ["Sn", "2i", 0.2785, 0.6549, 0.7467], ["O", "2i", 0.0327, 0.7964, 0.8787], ["O", "2i", 0.1324, 0.66, 0.585], ["O", "2i", 0.4641, 0.3419, 0.8544], ["O", "2i", 0.4679, 0.8468, 0.6921]], "relaxed_in": "r²SCAN", "starting_structure": "a measured one from the Crystallography Open Database"}, "values": {"sites": {"Sn": {"isomer_shift_mm_per_s": 0.64, "quadrupole_splitting_mm_per_s": 0.32, "Vzz_1e21_V_per_m2": -3.63, "asymmetry": 0.54, "Vzz_axis": "at 23° to its shortest bond (to O)"}}}, "ground_state": {"method": "r²SCAN", "program": "dft", "energy_above_hull_meV_per_atom": 0, "magnetic_order": "none"}, "notes_on_the_results": {"notes": ["By Löwdin's projections, Sn's valence shell holds 0.91 s and 1.67 p electrons, of which the p orbital along the axis of Vzz holds 0.55 electrons, and the two across it 0.56 each on average. These counts move charge from anions to cations, so they compare only between sites with like neighbours, and to about 0.03 electron. In our tests an imbalance of under 0.2 electron followed the gradient poorly. In a few test crystals an s electron was worth about +3.6 mm/s of shift, and a p electron −0.4."]}, "run_times": {"this_property": ["r²SCAN single point with electric field gradients (18 atoms, 120 k-points): 28 s on 16 vCPUs (Intel Xeon).", "r²SCAN single point (18 atoms, 120 k-points): 17 s on 16 vCPUs (AMD EPYC).", "Together these used 12 vCPU-minutes."]}}